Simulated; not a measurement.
{"formula": "Fe7CoN2", "space_group": "Fm-3m", "property": "relaxed structure and formation energy", "method": {"name": "r²SCAN", "program": "dft", "known_error": "On magnetic metals in our tests, it missed measured formation enthalpies by 0.08 eV per atom and volumes by 2% on average. Its competing phases and elements may have used any of our builds. Put on one zero, their energies agreed within 0.13 meV per atom in nine of ten, but about one magnetic run in fifty ended in another state."}, "notes": ["A learned potential took the relaxation's first steps, and DFT finished it. No distortion of lower symmetry was looked for, except any that an order of spins or orbitals brings, so the crystal may be unstable against one.", "The hull is built from a list of measured and predicted phases of these elements, in the same method. Most of those were relaxed by a learned potential and then loosely by DFT, which in a few left the potential's cell as it was.", "In our tests the cohesive energies of 22 transition metals missed by 0.4 eV per atom on average, and a compound carries its elements' errors in proportion.", "The states at the Fermi level are averaged over about 0.1 eV.", "A label such as Fe1 counts that element's sites, in the structure's order.", "Our list of phases has no other structure of this formula, so none was compared.", "r²SCAN can give a metal moments that are too large, or that the real one lacks, and can choose the wrong order."], "structure": {"cell": {"a": 7.565}, "sites": [["Fe", "4a", 0, 0, 0], ["Fe", "24d", 0, 0.25, 0.25], ["Co", "4b", 0.5, 0.5, 0.5], ["N", "8c", 0.25, 0.25, 0.25]], "relaxed_in": "r²SCAN", "before_relaxation": {"source": "a calculated one, made by putting other elements into a structure from the Materials Project or the Crystallography Open Database and relaxing it with the learned potential PET-OMat", "space_group": "Fm-3m", "cell": {"a": 7.569}, "sites": [["Fe", "4a", 0, 0, 0], ["Fe", "24d", 0, 0.25, 0.25], ["Co", "4b", 0.5, 0.5, 0.5], ["N", "8c", 0.25, 0.25, 0.25]]}}, "values": {"formation_energy_eV_per_atom": -0.046, "energy_above_hull_meV_per_atom": 74, "cohesive_energy_eV_per_atom": 4.74, "band_gap_eV": 0.0, "states_at_fermi_level_per_eV_per_atom": 0.69, "unenhanced_sommerfeld_coefficient_mJ_per_K2_per_mol_of_atoms": 1.63, "density_g_per_cm3": 7.33, "volume_Å3_per_atom": 10.82, "magnetic_order": "ferromagnetic", "kind_of_order_is_decided_in_this_method": true, "net_moment_μB_per_formula_unit": 20.91, "dimensions_of_bonding": 3, "is_polar": false, "nearest_neighbours_Å": {"Fe–N": 1.89, "Fe–Co": 2.67, "Fe–Fe": 2.67}, "neighbours": {"Fe1": "12 Fe at 2.67 Å [cuboctahedron]", "Fe2": "2 N at 1.89 Å (180° apart), 10 Fe at 2.67 Å and 2 Co at 2.67 Å", "Co": "12 Fe at 2.67 Å [cuboctahedron]", "N": "6 Fe at 1.89 Å [NFe₆ octahedron]"}, "lowest_mixture_of_other_formulas": [{"formula": "Fe8N", "space_group": "I4/mmm", "share_of_atoms": 0.429, "formation_energy_eV_per_atom": -0.06, "structure_is_from": "the Materials Project"}, {"formula": "FeN", "space_group": "F-43m", "share_of_atoms": 0.305, "formation_energy_eV_per_atom": -0.15, "structure_is_from": "the Materials Project"}, {"formula": "Fe5Co3", "space_group": "Im-3m", "share_of_atoms": 0.267, "formation_energy_eV_per_atom": -0.182, "structure_is_from": "the Materials Project"}], "energy_above_that_mixture_meV_per_atom": 74}, "notes_on_the_results": {"notes": ["The formation energy is relative to ferromagnetic bcc Fe, ferromagnetic fcc Co (lower in r²SCAN than its usual form) and N₂ molecules."]}, "run_times": {"relaxation_and_ground_state": ["The learned potential PET-OMat, first guess at the structure, which DFT may not use (10 atoms): 8 s on 4 vCPUs (AMD EPYC).", "r²SCAN single point, 15 runs: from 4 s (10 atoms, 432 k-points, spin-polarised, light settings) to 62 s (20 atoms, 500 k-points, spin-polarised) on 4 vCPUs, summing to 5.5 min.", "r²SCAN single point (20 atoms, 216 k-points, spin-polarised, light settings): 16 s on 16 vCPUs (Intel Xeon 6975P-C).", "r²SCAN relaxation, 4 runs (spin-polarised): from 7 s (10 atoms, 7×7×7 k-mesh, 5 steps) to 3.6 min (20 atoms, 196 k-points, 5 steps) on 4 vCPUs, summing to 6.3 min.", "r²SCAN relaxation (20 atoms, 196 k-points, spin-polarised, 8 steps): 5 s on one H100 GPU.", "r²SCAN single point, 2 runs (10 atoms, 432 k-points, spin-polarised, light settings): 25 s to 3.5 min each on 4 vCPUs.", "r²SCAN single point with band energies (10 atoms, 9×9×9 k-mesh, bands at 72 k-points, spin-polarised): 23 s on 4 vCPUs (Intel Xeon 6975P-C).", "Together these used 69 vCPU-minutes and 5 s of an H100."]}}